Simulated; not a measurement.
{"formula": "CaAg2Ga", "space_group": "Pnma", "property": "relaxed structure and formation energy", "method": {"name": "r²SCAN", "program": "dft", "known_error": "On alloys and other crystals with few anions or none in our tests, it missed measured formation enthalpies by 0.05 eV per atom and volumes by 1.5% on average. Its competing phases and elements may have used any of our builds. Put on one zero, their energies agreed within 0.13 meV per atom in nine of ten, but about one magnetic run in fifty ended in another state."}, "notes": ["A learned potential took the relaxation's first steps, and DFT finished it. No distortion of lower symmetry was looked for, except any that an order of spins or orbitals brings, so the crystal may be unstable against one.", "The hull is built from a list of measured and predicted phases of these elements, in the same method. Most of those were relaxed by a learned potential and then loosely by DFT, which in a few left the potential's cell as it was.", "In our tests the cohesive energies of 22 transition metals missed by 0.4 eV per atom on average, and a compound carries its elements' errors in proportion.", "The states at the Fermi level are averaged over about 0.1 eV.", "The formation energy is relative to fcc Ca, fcc Ag and α-Ga."], "values": {"formation_energy_eV_per_atom": -0.328, "energy_above_hull_meV_per_atom": 20, "cohesive_energy_eV_per_atom": 2.99, "band_gap_eV": 0.0, "states_at_fermi_level_per_eV_per_atom": 0.31, "unenhanced_sommerfeld_coefficient_mJ_per_K2_per_mol_of_atoms": 0.73, "density_g_per_cm3": 6.52, "volume_Å3_per_atom": 20.73, "magnetic_order": "none", "dimensions_of_bonding": 3, "is_polar": false, "nearest_neighbours_Å": {"Ag–Ga": 2.63, "Ca–Ga": 3.11}, "neighbours": {"Ca": "3 Ga (1 at 3.11, 1 at 3.12 and 1 at 3.13 Å) and 10 Ag at 3.19 to 3.64 Å", "Ag": "3 Ga (1 at 2.63, 1 at 2.64 and 1 at 2.77 Å), 4 Ag (1 at 2.88, 1 at 3.07 and 2 at 3.20 Å) and 5 Ca at 3.19 to 3.64 Å [distorted anticuboctahedron]", "Ga": "6 Ag (2 at 2.63, 2 at 2.64 and 2 at 2.77 Å) and 3 Ca (1 at 3.11, 1 at 3.12 and 1 at 3.13 Å)"}, "lowest_mixture_of_other_formulas": [{"formula": "Ca2Ag7", "space_group": "Cmcm", "share_of_atoms": 0.562, "formation_energy_eV_per_atom": -0.218, "structure_is_from": "the Materials Project"}, {"formula": "CaGa2", "space_group": "P6_3/mmc", "share_of_atoms": 0.375, "formation_energy_eV_per_atom": -0.601, "structure_is_from": "the Materials Project"}, {"formula": "Ag", "share_of_atoms": 0.062}], "energy_above_that_mixture_meV_per_atom": 20}, "structure": {"cell": {"a": 7.792, "b": 7.393, "c": 5.759}, "sites": [["Ca", "4c", 0.0304, 0.25, 0.1366], ["Ag", "8d", 0.1774, 0.0552, 0.5918], ["Ga", "4c", 0.3753, 0.25, 0.8645]], "relaxed_in": "r²SCAN", "before_relaxation": {"source": "a calculated one from the Alexandria database", "space_group": "Pnma", "cell": {"a": 7.817, "b": 7.528, "c": 5.788}, "sites": [["Ca", "4c", 0.0299, 0.25, 0.1349], ["Ag", "8d", 0.1791, 0.0549, 0.5925], ["Ga", "4c", 0.3766, 0.25, 0.8678]]}}, "notes_on_the_results": {"notes": ["Learned potentials relaxed some other structures of this formula and put them higher, and DFT didn't calculate them. The nearest is in space group Fm-3m, and is estimated to lie about 110 meV per atom higher.", "The relaxed crystal is itself among the listed phases, one from Alexandria.", "No lower state came from starting with parallel spins."]}, "run_times": {"relaxation_and_ground_state": ["The learned potential PET-MAD, first guess at the structure, which DFT may not use (16 atoms): 13 s on 4 vCPUs (AMD EPYC).", "r²SCAN single point, 5 runs (16 atoms): from 20 s (96 k-points, light settings) to 43 s (96 k-points, spin-polarised, light settings) on 4 vCPUs (Intel Xeon), summing to 2.8 min.", "r²SCAN relaxation (16 atoms, 120 k-points, 6 steps): 60 s on 4 vCPUs (Intel Xeon Platinum 8488C).", "r²SCAN single point with band energies (16 atoms, 144 k-points, bands at 150 k-points): 64 s on 4 vCPUs (Intel Xeon 6975P-C).", "Together these used 20 vCPU-minutes."]}}